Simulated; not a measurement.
{"formula": "SrCa5S6", "space_group": "C2/m", "property": "electronic permittivity and Born charges", "method": {"name": "HSE06 perturbation theory, with the ions held, on the structure from r²SCAN", "program": "our DFT code", "known_error": "In our tests of HSE06 on 19 crystals without moments, the electronic permittivity was typically 2% from the measured one, and at worst 35% too low."}, "notes": ["The indices and the reflectance, at normal incidence, hold well below the gap and above the vibrations, and the polarisability is by Clausius and Mossotti's relation. A single permittivity is a mean over directions, and the single index and the reflectance follow from the mean electronic permittivity. The principal indices are listed lowest first, and the birefringence is their spread.", "Tensors have x along a and y in the plane of a and b, and a Born tensor is that of the atom at its site's listed position, with a row for each direction of the field. An element's sites are numbered in the structure's order.", "The structure's stability wasn't tested in HSE06.", "The remaining notes are on the crystal's structure and ground state.", "The gap in r²SCAN is typically 20 to 30% too narrow, by our tests."], "caution": "Some of these results are doubtful; see the notes after them.", "values": {"electronic_permittivity": 4.38, "refractive_index": 2.09, "principal_refractive_indices": [2.093, 2.093, 2.093], "birefringence": 0.001, "reflectance_below_the_gap": 0.125, "electronic_polarisability_Å3_per_formula_unit": 36.2, "electronic_permittivity_tensor": [[4.38, 0, 0], [0, 4.38, 0], [0, 0, 4.38]], "born_charges_e": [{"site": "Sr", "mean": 2.37, "tensor": [[2.37, 0, 0.01], [0, 2.38, 0], [0, 0, 2.35]]}, {"site": "Ca1", "mean": 2.31, "tensor": [[2.29, 0, -0.04], [0, 2.36, 0], [-0.03, 0, 2.28]]}, {"site": "Ca2", "mean": 2.32, "tensor": [[2.3, 0, 0], [0, 2.29, 0], [0, 0, 2.37]]}, {"site": "Ca3", "mean": 2.31, "tensor": [[2.34, 0, 0.02], [0, 2.31, 0], [0.02, 0, 2.28]]}, {"site": "S1", "mean": -2.33, "tensor": [[-2.33, 0, -0.01], [0, -2.32, 0], [-0.01, 0, -2.33]]}, {"site": "S2", "mean": -2.32, "tensor": [[-2.32, 0, 0], [0, -2.32, 0.01], [0, 0.01, -2.32]]}]}, "structure": {"cell": {"a": 7.053, "b": 12.215, "c": 7.05, "beta": 109.49}, "sites": [["Sr", "2a", 0, 0, 0], ["Ca", "2d", 0, 0.5, 0.5], ["Ca", "4g", 0, 0.3331, 0], ["Ca", "4h", 0, 0.1664, 0.5], ["S", "4i", 0.2561, 0, 0.7447], ["S", "8j", 0.2446, 0.3294, 0.746]], "relaxed_in": "r²SCAN", "starting_structure": "a calculated one from the Alexandria database"}, "ground_state": {"method": "r²SCAN", "program": "our DFT code", "energy_above_hull_meV_per_atom": 10, "magnetic_order": "none"}, "repeats": [{"of": "the electrons' response", "report": ["VASP calculated the response to a field from finite fields in HSE06, on the structure from r²SCAN.", "Electronic permittivity ε∞, with the ions held: 4.35 along b, and from 4.32 to 4.37 in the plane of a and c, with a mean of 4.35. Well below the gap and above the vibrations, the mean gives a refractive index of 2.085, and the birefringence is 0.011.", "Born charges in e, as means over directions: Sr +2.38, Ca1 +2.30, Ca2 +2.31, Ca3 +2.30, S1 −2.32, S2 −2.32.", "VASP's response to a field is on a fixed k-mesh, and unlike our DFT code's has no test of its own error. We set its finite fields up to 2.5 times as strong as those from which VASP warns of tunnelling."]}], "notes_on_the_results": {"notes": ["Those differ slightly, which adds to the error of any difference between the runs, and can by itself fail a check.", "The field's k-mesh was a little too coarse. So HSE06's response is corrected by two thirds of the change that r²SCAN shows from that mesh to a converged one, since HSE06's electronic permittivity changed by about that share in our tests. Uncorrected, the mean electronic permittivity is 4.25."]}, "run_times": {"this_property": ["Our DFT code, HSE06 single point (12 atoms, 8 k-points): 9 s on 16 vCPUs (AMD EPYC).", "Our DFT code, HSE06 DFPT permittivity and Born charges with their ground state (12 atoms, 8 k-points): 4.5 min on 16 vCPUs (AMD EPYC).", "Our DFT code, r²SCAN DFPT permittivity and Born charges with their ground state (12 atoms, 8 k-points): 70 s on 4 vCPUs (AMD EPYC).", "Our DFT code, r²SCAN DFPT permittivity and Born charges with their ground state (12 atoms, 36 k-points, further k-points of its own for the field's response): 18 s on 16 vCPUs (AMD EPYC).", "Together these used 85 vCPU-minutes."]}}